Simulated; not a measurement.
{"material": "amorphous SiO₂/largely crystalline HfO₂ with an oxide layer of 75% Tc and 25% Ba", "family": "dipole layers between amorphous silica and largely crystalline hafnia", "design": {"dopant": "Tc", "codopant": "Ba", "share": 25}, "added_cations_1e14_per_cm2": {"Ba": 1.81, "Tc": 5.44}, "method": "Learned potentials made this structure. NEP89 quenched the two films, and PET-MAD relaxed them, and then, with every mass set to 25 u, melted the middle of the stack at 5000 K, held it at 3200 K for 4.5 ps, cooled it to 1400 K in 9 ps and then to 100 K, and relaxed it. r²SCAN at 500 eV (PAW, Γ point, dipole correction) then relaxed it for up to 12 steps, towards 0.12 eV/Å. Atoms tagged 0 stayed where the potentials put them, and those tagged 2 moved as one body. The undoped stacks' and crystalline oxides' values were calculated beforehand in the DFT code, with the same PAW files. A threshold shift is the vacuum step of a blank, which is the same stack with a layer of HfO₂, less this stack's. In trials with Tc alone, no chain of bonds joined the silica to the hafnia in 8 of 11 cells. The shift of such a cell is that of two separate faces with the oxide between them, and not of a bonded gate stack.", "check_against_measurements": "This method missed its check: for six elements, differences between mean shifts were 0.32 V off, where 0.25 was allowed and predicting no change gives 0.44. That supports a large change's direction, and not its size. The other quantities are unchecked. No measured shift was compared for Ba. No measured shift was compared for Tc.", "limits": "There is no silicon channel, gate metal or fixed charge, and the layer was put at the interface by hand. The potentials have no explicit long-range electrostatics. PET-MAD's energies favour large dipoles more than r²SCAN's do, so it probably exaggerates differences between layers. The slab's free faces can set its gap. The melt's height is fixed by an assumed volume for each oxide, which the added thickness mostly repeats.", "note": "This is one small glass. Its step scatters from glass to glass by 0.6 to 1.2 V, depending on the layer, so only the mean of many is a prediction. A state's shares are as the DFT code divides it among the atoms, and another division would give other shares.", "zero_of_the_shifts": "The blank only adds HfO₂ to HfO₂, which should shift nothing, yet its vacuum step lies 0.26 ± 0.05 V from that of the stack with no layer, for an unknown cause. So the zero of these shifts is unsure by about that much, and those from the blank were mostly more negative than the measured ones.", "r2SCAN": {"vacuum_step_hafnia_less_silica_eV": -0.082, "slab_gap_eV": 1.523, "highest_filled_state_shares": {"O": 0.95, "Si": 0.0, "Hf": 0.05, "Tc": 0.0, "Ba": 0.0}, "lowest_empty_state_shares": {"O": 0.5, "Si": 0.01, "Hf": 0.0, "Tc": 0.49, "Ba": 0.0}, "threshold_shift_V": -1.62, "largest_force_left_eV_per_angstrom": 0.901, "dopants": {"Ba": {"effective_coordination_number": 6.56, "oxygen_bond_angstrom": 2.727, "share_of_its_oxygens_on_Si": 0.21, "share_of_its_oxygens_on_Hf": 0.21}, "Tc": {"effective_coordination_number": 4.05, "oxygen_bond_angstrom": 1.735, "share_of_its_oxygens_on_Si": 0.08, "share_of_its_oxygens_on_Hf": 0.46}}, "Si_O_Si_bridges": 45, "oxygens_on_one_Si": 5, "O_O_bonds": 0}, "structure_from_the_learned_potentials": {"cell_angstrom": [10.5, 10.5, 32.0], "elements": "O O O O O Si Si Si Si O Si Si O O O O O O O O Si Si O O Si Si O O O O Si O O Si Si O O Si O O Si Si Si Si O Si O O O O O O Si Si O O O Si O O O O O Si O O O O O Si O O Hf O Hf Hf Hf Hf O O O O O O O O O O O Hf O O O O O O O O O O O O O O Hf Hf Hf O O O O O Hf Hf Hf O O O O O Hf Hf Hf Hf Hf Hf O Hf O Hf Hf O O O O O Hf Hf O O Hf O O O Tc Tc O O O Tc O O O Ba O Ba O Tc O O Tc O O O O O O O Tc O O O O O O", "tags": "0110100111100100111001010110001111000011111110111000011100000000001110012211112111212112212221211212122112122121212112121221222211221111212221121111111111111111111111111111111", "positions_angstrom": [[1.5, 6.109, 8.789], [1.789, 0.879, 14.318], [8.988, 9.044, 11.889], [9.453, 1.032, 5.462], [9.198, 6.426, 12.538], [4.208, 8.184, 6.468], [9.647, 2.476, 6.257], [9.473, 5.58, 11.14], [9.025, 7.942, 13.046], [3.545, 9.333, 10.433], [7.049, 4.089, 9.695], [3.072, 6.487, 8.656], [7.533, 4.379, 8.159], [0.19, 4.517, 11.293], [8.498, 3.562, 5.844], [2.8, 2.696, 7.782], [2.042, 0.94, 9.942], [1.56, 2.37, 12.183], [4.353, 3.764, 14.543], [9.347, 2.106, 7.82], [7.524, 4.675, 6.572], [1.61, 3.911, 11.84], [7.769, 8.031, 7.901], [2.903, 4.168, 10.884], [6.704, 9.218, 7.931], [0.416, 7.312, 9.065], [9.299, 7.132, 21.928], [3.265, 4.152, 5.697], [8.193, 6.123, 6.188], [9.105, 8.671, 5.661], [1.182, 0.911, 12.879], [6.006, 2.865, 12.56], [9.248, 0.422, 9.995], [6.478, 1.75, 11.49], [9.963, 10.041, 5.974], [0.976, 9.902, 5.454], [5.645, 8.907, 6.746], [2.952, 1.328, 8.646], [5.316, 0.649, 11.254], [10.062, 0.868, 12.632], [4.256, 5.112, 10.813], [2.002, 9.848, 10.452], [9.038, 0.19, 11.61], [5.401, 4.118, 13.369], [9.862, 6.768, 10.144], [2.338, 2.895, 6.225], [7.655, 0.843, 12.077], [3.74, 6.497, 10.149], [5.519, 4.564, 9.943], [3.351, 7.867, 7.821], [0.69, 3.065, 6.093], [9.98, 10.101, 7.596], [4.397, 5.188, 6.335], [4.855, 10.184, 10.041], [5.958, 9.198, 9.394], [6.415, 4.986, 14.348], [5.934, 4.643, 6.132], [2.359, 10.478, 6.07], [3.961, 5.355, 7.904], [3.424, 9.337, 5.648], [2.252, 0.192, 7.702], [2.692, 1.472, 5.475], [4.458, 0.77, 8.91], [8.807, 7.499, 6.794], [10.143, 7.243, 7.658], [4.354, 6.725, 5.721], [1.104, 8.69, 9.659], [8.109, 4.851, 10.683], [7.022, 2.512, 10.136], [9.003, 0.622, 8.378], [7.481, 0.161, 7.948], [5.444, 0.616, 15.538], [4.033, 4.934, 26.117], [5.183, 3.183, 26.542], [5.763, 9.84, 21.106], [3.334, 8.719, 18.825], [8.222, 5.127, 22.463], [4.149, 1.875, 20.003], [10.433, 3.193, 26.546], [1.64, 10.118, 22.918], [3.887, 2.975, 21.924], [1.452, 3.197, 22.825], [2.741, 3.191, 26.492], [9.999, 4.764, 21.494], [5.503, 4.934, 24.728], [5.062, 8.276, 19.669], [4.759, 8.186, 22.144], [5.502, 8.436, 24.725], [10.429, 10.192, 26.54], [3.553, 5.145, 19.119], [7.987, 10.19, 26.491], [8.029, 8.44, 24.534], [5.504, 1.437, 24.723], [3.271, 3.202, 18.805], [2.738, 10.188, 26.488], [3.883, 0.042, 21.697], [9.627, 1.889, 21.972], [2.782, 1.443, 24.533], [1.824, 4.858, 20.523], [2.78, 8.441, 24.528], [9.451, 9.771, 22.793], [5.18, 10.186, 26.538], [5.178, 6.684, 26.54], [8.043, 3.067, 20.172], [2.831, 8.522, 22.366], [1.368, 10.192, 25.015], [2.601, 1.361, 22.48], [8.031, 4.938, 24.536], [10.429, 6.689, 26.542], [4.138, 0.178, 19.043], [7.986, 6.693, 26.491], [8.062, 10.414, 20.686], [6.621, 3.187, 25.016], [7.67, 1.531, 22.189], [1.371, 3.193, 25.017], [2.198, 8.144, 20.477], [4.126, 5.636, 21.131], [8.033, 1.442, 24.535], [6.662, 10.343, 22.876], [7.99, 3.19, 26.493], [2.845, 4.72, 22.362], [4.03, 8.436, 26.114], [9.281, 8.439, 26.119], [5.823, 6.751, 20.991], [6.617, 6.686, 25.016], [9.284, 4.939, 26.12], [2.736, 6.691, 26.484], [4.036, 1.436, 26.116], [1.859, 6.663, 22.752], [0.3, 2.954, 20.924], [6.619, 10.188, 25.016], [0.252, 8.441, 24.729], [6.689, 6.382, 22.841], [7.152, 3.368, 22.818], [1.943, 1.729, 20.644], [5.994, 1.374, 20.878], [9.284, 1.442, 26.12], [0.455, 6.546, 20.687], [0.254, 1.445, 24.729], [2.782, 4.936, 24.531], [1.366, 6.69, 25.012], [10.234, 6.447, 18.992], [7.236, 8.246, 20.96], [0.252, 4.94, 24.727], [0.086, 0.65, 17.939], [7.03, 4.093, 19.193], [1.722, 4.216, 16.091], [4.431, 4.567, 17.002], [1.592, 10.281, 18.112], [0.928, 5.014, 14.823], [1.821, 4.806, 13.242], [7.391, 5.369, 20.619], [0.1, 1.412, 16.439], [8.847, 7.308, 17.03], [3.894, 6.48, 15.093], [3.17, 1.883, 16.108], [5.812, 2.912, 18.839], [5.552, 9.453, 15.94], [8.917, 8.226, 14.541], [1.56, 10.056, 11.981], [5.08, 5.458, 15.671], [3.001, 6.801, 18.264], [6.248, 6.44, 16.451], [9.892, 4.351, 14.707], [9.315, 10.03, 17.951], [0.733, 6.634, 15.273], [6.903, 9.214, 16.951], [4.808, 5.217, 12.32], [8.949, 8.972, 21.419], [10.258, 8.87, 20.326], [4.068, 8.991, 16.776], [10.329, 1.958, 19.093], [7.91, 4.432, 17.795], [5.608, 5.46, 19.166], [5.75, 8.586, 14.51]]}, "structure_after_r2SCAN": {"cell_angstrom": [10.5, 10.5, 32.0], "elements": "O O O O O Si Si Si Si O Si Si O O O O O O O O Si Si O O Si Si O O O O Si O O Si Si O O Si O O Si Si Si Si O Si O O O O O O Si Si O O O Si O O O O O Si O O O O O Si O O Hf O Hf Hf Hf Hf O O O O O O O O O O O Hf O O O O O O O O O O O O O O Hf Hf Hf O O O O O Hf Hf Hf O O O O O Hf Hf Hf Hf Hf Hf O Hf O Hf Hf O O O O O Hf Hf O O Hf O O O Tc Tc O O O Tc O O O Ba O Ba O Tc O O Tc O O O O O O O Tc O O O O O O", "tags": "0110100111100100111001010110001111000011111110111000011100000000001110012211112111212112212221211212122112122121212112121221222211221111212221121111111111111111111111111111111", "positions_angstrom": [[1.5, 6.109, 8.789], [1.769, 0.896, 14.283], [8.919, 9.005, 11.901], [9.453, 1.032, 5.462], [9.181, 6.39, 12.509], [4.208, 8.184, 6.468], [9.647, 2.476, 6.257], [9.451, 5.563, 11.113], [8.928, 7.885, 13.049], [3.54, 9.324, 10.415], [7.024, 4.079, 9.686], [3.072, 6.487, 8.656], [7.533, 4.379, 8.159], [0.173, 4.506, 11.226], [8.498, 3.562, 5.844], [2.8, 2.696, 7.782], [2.043, 0.93, 9.93], [1.492, 2.335, 12.095], [4.228, 3.605, 14.436], [9.347, 2.106, 7.82], [7.524, 4.675, 6.572], [1.572, 3.876, 11.794], [7.769, 8.031, 7.901], [2.881, 4.142, 10.857], [6.704, 9.218, 7.931], [0.411, 7.306, 9.069], [9.137, 6.754, 21.906], [3.265, 4.152, 5.697], [8.193, 6.123, 6.188], [9.105, 8.671, 5.661], [1.167, 0.9, 12.851], [6.018, 2.87, 12.523], [9.24, 0.397, 9.988], [6.48, 1.747, 11.466], [9.963, 10.041, 5.974], [0.976, 9.902, 5.454], [5.645, 8.907, 6.746], [2.952, 1.328, 8.646], [5.316, 0.642, 11.244], [10.052, 0.798, 12.612], [4.234, 5.087, 10.805], [2.0, 9.843, 10.444], [9.011, 0.144, 11.604], [5.341, 4.071, 13.364], [9.846, 6.758, 10.126], [2.338, 2.895, 6.225], [7.648, 0.841, 12.054], [3.732, 6.486, 10.15], [5.493, 4.546, 9.924], [3.351, 7.867, 7.821], [0.69, 3.065, 6.093], [9.98, 10.101, 7.596], [4.397, 5.188, 6.335], [4.85, 10.177, 10.039], [5.955, 9.19, 9.389], [6.236, 4.927, 14.434], [5.934, 4.643, 6.132], [2.359, 10.478, 6.07], [3.961, 5.355, 7.904], [3.424, 9.337, 5.648], [2.252, 0.192, 7.702], [2.692, 1.472, 5.475], [4.458, 0.77, 8.91], [8.807, 7.499, 6.794], [10.143, 7.243, 7.658], [4.354, 6.725, 5.721], [1.097, 8.684, 9.654], [8.078, 4.849, 10.661], [7.009, 2.494, 10.096], [9.003, 0.622, 8.378], [7.481, 0.161, 7.948], [5.329, 0.179, 15.932], [3.712, 4.252, 26.181], [4.862, 2.501, 26.606], [5.445, 9.244, 21.141], [3.009, 8.109, 18.93], [7.879, 4.332, 22.54], [3.934, 1.29, 20.134], [10.112, 2.511, 26.61], [1.307, 9.448, 22.974], [3.543, 2.317, 22.065], [1.084, 2.571, 22.859], [2.42, 2.509, 26.556], [9.71, 4.244, 21.629], [5.182, 4.253, 24.792], [4.718, 7.667, 19.76], [4.441, 7.545, 22.207], [5.181, 7.754, 24.789], [10.108, 9.51, 26.604], [3.332, 4.597, 19.211], [7.667, 9.508, 26.555], [7.709, 7.758, 24.598], [5.183, 0.756, 24.787], [3.176, 2.652, 18.858], [2.417, 9.506, 26.552], [3.542, -0.554, 21.726], [9.221, 1.432, 21.957], [2.461, 0.761, 24.597], [1.526, 4.249, 20.549], [2.459, 7.76, 24.592], [8.974, 9.413, 22.789], [4.859, 9.505, 26.602], [4.857, 6.003, 26.604], [8.33, 2.849, 19.652], [2.521, 7.869, 22.466], [1.047, 9.511, 25.079], [2.201, 0.713, 22.506], [7.71, 4.257, 24.6], [10.108, 6.007, 26.606], [3.899, -0.396, 19.15], [7.665, 6.011, 26.555], [7.554, 9.863, 20.731], [6.301, 2.505, 25.08], [7.391, 0.73, 22.416], [1.051, 2.511, 25.081], [1.825, 7.491, 20.579], [3.876, 4.95, 21.225], [7.712, 0.76, 24.599], [6.252, 9.604, 22.974], [7.669, 2.508, 26.557], [2.523, 4.057, 22.436], [3.71, 7.754, 26.178], [8.96, 7.758, 26.183], [5.544, 6.143, 21.085], [6.297, 6.005, 25.08], [8.963, 4.257, 26.184], [2.416, 6.01, 26.548], [3.715, 0.754, 26.18], [1.562, 6.005, 22.821], [-0.053, 2.414, 20.914], [6.298, 9.506, 25.08], [-0.068, 7.76, 24.793], [6.452, 5.714, 22.902], [6.838, 2.636, 22.866], [1.615, 1.201, 20.659], [5.706, 0.837, 21.046], [8.964, 0.76, 26.184], [0.206, 5.935, 20.723], [-0.067, 0.764, 24.793], [2.461, 4.255, 24.595], [1.046, 6.009, 25.077], [9.915, 5.957, 19.051], [6.977, 7.629, 20.944], [-0.069, 4.259, 24.791], [0.023, -0.005, 17.944], [6.881, 3.67, 19.083], [1.554, 3.855, 16.047], [4.217, 4.107, 16.984], [1.322, 9.415, 18.318], [0.801, 4.67, 14.774], [1.772, 4.736, 13.22], [7.076, 4.701, 20.709], [0.549, 1.019, 16.735], [8.607, 6.848, 17.05], [3.515, 6.122, 15.204], [3.193, 1.664, 16.181], [5.727, 2.389, 18.933], [5.35, 8.993, 16.238], [8.74, 8.093, 14.546], [1.57, 10.035, 11.971], [4.784, 5.168, 15.742], [2.72, 6.216, 18.318], [5.843, 6.205, 16.583], [9.9, 3.845, 14.409], [9.244, 9.577, 17.334], [0.364, 6.199, 15.334], [6.609, 8.659, 17.332], [4.779, 5.19, 12.309], [8.651, 8.463, 21.414], [9.86, 8.687, 20.243], [3.792, 8.49, 16.888], [9.993, 1.026, 19.234], [7.425, 4.249, 17.575], [5.358, 4.987, 19.184], [5.6, 8.239, 14.757]]}, "run_times": ["melt and quench of 2 cells with the learned potential PET-MAD, 64 runs (175 atoms): 2,248 to 10,662 s each on 4 vCPUs (AMD EPYC, Intel Xeon).", "r²SCAN relaxation, 127 runs (175 atoms): 218 to 2,602 s each on 16 vCPUs (AMD EPYC, Intel Xeon).", "HSE06 single point, 2 runs (175 atoms): 895 to 1,028 s each on 16 vCPUs (AMD EPYC)."]}